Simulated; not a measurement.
{"formula": "HgNbI6", "space_group": "C2/m", "property": "Bader charges", "method": {"name": "r²SCAN+rVV10, with Bader's analysis of the density", "program": "our DFT code", "known_error": "In our tests on over 100 crystals, our DFT code's and VASP's mean charges of an element differed by 0.01 e in the median, and by about 0.3 e at most, in perchlorates, where our DFT code's match a calculation with all the electrons."}, "notes": ["Sites are numbered by element in the order of the structure's list, and are given only where an element's atoms differ by 0.05 e or more.", "A Bader charge is not an oxidation state: in a salt it's usually smaller, and in an alloy it also counts how the atoms share the space.", "Our own script averages the atoms' charges, and gives any maximum of the density on a bond between two like atoms of a non-metal or metalloid to those atoms.", "The values leave out spin–orbit coupling.", "The remaining notes are on the crystal's structure and ground state.", "Without a U, the gap in r²SCAN+rVV10 of a compound with moments on an open d shell can be several times too narrow.", "r²SCAN+rVV10 can choose the wrong magnetic order, or give one to a crystal that really has none."], "structure": {"cell": {"a": 7.383, "b": 12.142, "c": 7.338, "beta": 111.47}, "sites": [["Hg", "2a", 0, 0, 0], ["Nb", "2d", 0, 0.5, 0.5], ["I", "4i", 0.2731, 0, 0.7221], ["I", "8j", 0.2378, 0.3355, 0.7425]], "relaxed_in": "r²SCAN+rVV10", "starting_structure": "a calculated one from the Alexandria database"}, "values": {"mean_charges_e": {"Hg": 0.45, "Nb": 1.68, "I": -0.36}, "charges_of_unlike_sites_e": {"I1": -0.4, "I2": -0.33}, "mean_basin_volumes_Å3": {"Hg": 24.5, "Nb": 14.9, "I": 44.4}}, "ground_state": {"method": "r²SCAN+rVV10", "program": "our DFT code", "energy_above_hull_meV_per_atom": 43, "magnetic_order": "antiferromagnetic"}, "run_times": {"this_property": ["Our DFT code, r²SCAN+rVV10 single point with Bader charges (16 atoms, 80 k-points, spin-polarised): 1.8 min on 16 vCPUs (Intel Xeon)."]}}